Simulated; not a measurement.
{"material": "amorphous SiO₂/largely crystalline HfO₂ with an oxide layer of 75% Ta and 25% Li", "family": "dipole layers between amorphous silica and largely crystalline hafnia", "design": {"dopant": "Li", "codopant": "Ta", "share": 75}, "added_cations_1e14_per_cm2": {"Li": 1.81, "Ta": 5.44}, "method": "Learned potentials made this structure. NEP89 quenched the two films, and PET-MAD relaxed them, and then, with every mass set to 25 u, melted the middle of the stack at 5000 K, held it at 3200 K for 4.5 ps, cooled it to 1400 K in 9 ps and then to 100 K, and relaxed it. r²SCAN at 500 eV (PAW, Γ point, dipole correction) then relaxed it for up to 12 steps, towards 0.12 eV/Å. Atoms tagged 0 stayed where the potentials put them, and those tagged 2 moved as one body. The undoped stacks' and crystalline oxides' values were calculated beforehand in the DFT code, with the same PAW files. A threshold shift is the vacuum step of a blank, which is the same stack with a layer of HfO₂, less this stack's.", "check_against_measurements": "This method missed its check: for six elements, differences between mean shifts were 0.32 V off, where 0.25 was allowed and predicting no change gives 0.44. That supports a large change's direction, and not its size. The other quantities are unchecked. No measured shift was compared for Li.", "limits": "There is no silicon channel, gate metal or fixed charge, and the layer was put at the interface by hand. The potentials have no explicit long-range electrostatics. PET-MAD's energies favour large dipoles more than r²SCAN's do, so it probably exaggerates differences between layers. The slab's free faces can set its gap. The melt's height is fixed by an assumed volume for each oxide, which the added thickness mostly repeats.", "note": "This is one small glass. Its step scatters from glass to glass by 0.6 to 1.2 V, depending on the layer, so only the mean of many is a prediction. A state's shares are as the DFT code divides it among the atoms, and another division would give other shares.", "zero_of_the_shifts": "The blank only adds HfO₂ to HfO₂, which should shift nothing, yet its vacuum step lies 0.26 ± 0.05 V from that of the stack with no layer, for an unknown cause. So the zero of these shifts is unsure by about that much, and those from the blank were mostly more negative than the measured ones.", "threshold_shift_of_all_cells_V": {"mean": -0.517, "standard_error": 0.08, "cells": 126, "mean_from_the_stack_with_no_layer": -0.257}, "r2SCAN": {"vacuum_step_hafnia_less_silica_eV": -1.019, "slab_gap_eV": 3.924, "highest_filled_state_shares": {"Si": 0.0, "O": 0.92, "Hf": 0.08, "Ta": 0.0, "Li": 0.0}, "lowest_empty_state_shares": {"Si": 0.02, "O": 0.36, "Hf": 0.03, "Ta": 0.59, "Li": 0.0}, "threshold_shift_V": -0.489, "largest_force_left_eV_per_angstrom": 0.107, "dopants": {"Li": {"effective_coordination_number": 2.7, "oxygen_bond_angstrom": 2.002, "share_of_its_oxygens_on_Si": 0.67, "share_of_its_oxygens_on_Hf": 0.33}, "Ta": {"effective_coordination_number": 5.26, "oxygen_bond_angstrom": 1.953, "share_of_its_oxygens_on_Si": 0.27, "share_of_its_oxygens_on_Hf": 0.54}}, "Si_O_Si_bridges": 43, "oxygens_on_one_Si": 10, "O_O_bonds": 0}, "structure_from_the_learned_potentials": {"cell_angstrom": [10.5, 10.5, 29.0], "elements": "Si O O O O O O Si O Si O O Si O Si Si O O O O O O O Si O Si Si Si O Si O O Si O Si O O O Si Si O O O O O O Si Si O O O O O O Si Si O O O O O Si Si O O O O Si O Si O Si O Hf Hf O Hf Hf Hf O O Hf Hf O O Hf Hf O Hf O O O O O O O Hf O Hf Hf O O O Hf O O O O O O Hf O O Hf O O O Hf O O O Hf O O O Hf O Hf O O O O O O O Hf Hf O Hf Hf O O O O Ta O O O O Ta O O Ta O O O Li O O O O O Ta O Ta Ta O Li", "tags": "000101010101000101100110101010011100000101101001111000110010110010111110122221212221221211212122211112212211221111111222222112211121212112212111111111111111111111111111", "positions_angstrom": [[4.192, 7.309, 6.257], [10.113, 2.678, 6.933], [5.676, 0.878, 5.135], [4.311, 6.112, 12.476], [7.445, 2.252, 6.64], [1.093, 4.963, 15.56], [2.158, 2.069, 6.411], [5.401, 10.047, 10.808], [2.629, 6.923, 6.029], [2.69, 0.976, 10.304], [1.363, 6.406, 8.357], [4.812, 5.987, 9.86], [7.486, 5.762, 8.591], [6.693, 7.176, 8.478], [5.198, 10.013, 5.954], [8.024, 0.376, 9.725], [8.448, 8.192, 6.39], [2.396, 2.87, 14.496], [7.654, 0.227, 13.902], [10.499, 6.681, 5.989], [5.989, 3.708, 5.267], [2.593, 4.898, 10.711], [1.9, 7.792, 10.845], [3.377, 1.341, 7.207], [10.428, 8.954, 12.215], [1.363, 6.176, 6.729], [0.148, 8.453, 13.741], [5.959, 2.256, 6.017], [7.083, 2.292, 12.315], [1.162, 3.162, 7.093], [6.44, 9.789, 6.975], [2.222, 0.448, 15.753], [0.851, 7.154, 9.669], [0.19, 8.645, 9.468], [8.837, 1.728, 7.237], [5.156, 6.067, 5.897], [8.263, 9.516, 8.793], [6.666, 4.734, 7.637], [5.213, 7.354, 9.095], [5.708, 3.073, 12.664], [4.788, 8.552, 5.35], [9.578, 1.777, 13.426], [7.985, 5.069, 9.999], [4.737, 2.256, 7.117], [8.608, 0.451, 11.245], [1.644, 3.34, 8.648], [6.424, 5.077, 6.043], [8.296, 1.233, 12.697], [8.302, 1.85, 16.622], [4.017, 0.354, 10.926], [5.915, 9.854, 12.32], [8.926, 6.031, 7.908], [8.643, 1.626, 8.845], [3.774, 10.405, 6.623], [8.757, 5.861, 13.652], [9.422, 4.998, 10.806], [4.245, 7.67, 7.854], [7.83, 5.786, 5.542], [5.158, 8.589, 10.135], [1.404, 4.589, 6.406], [5.018, 3.804, 11.363], [0.834, 9.121, 10.9], [8.938, 6.659, 6.397], [8.978, 0.225, 6.625], [1.464, 0.057, 10.795], [2.813, 1.052, 8.704], [0.031, 3.823, 10.564], [1.622, 3.669, 10.222], [2.287, 2.394, 10.961], [4.183, 5.189, 11.148], [9.139, 4.948, 12.381], [8.029, 9.513, 7.183], [5.294, 7.983, 14.168], [9.424, 1.469, 23.439], [4.176, 9.303, 22.338], [0.677, 7.864, 23.862], [5.925, 1.468, 23.439], [2.476, 0.31, 19.668], [9.424, 6.719, 23.438], [3.902, 8.291, 16.441], [2.426, 8.186, 22.045], [7.674, 9.306, 22.341], [2.425, 6.715, 23.435], [3.893, 5.494, 15.101], [0.672, 5.423, 23.804], [0.675, 4.052, 22.336], [9.424, 5.538, 19.657], [7.67, 5.425, 23.811], [3.868, 8.171, 18.476], [4.085, 9.353, 20.206], [7.676, 2.618, 23.865], [5.443, 0.712, 15.521], [5.925, 2.938, 22.05], [2.13, 7.417, 19.354], [7.676, 7.867, 23.865], [4.174, 7.864, 23.864], [7.673, 4.055, 22.339], [0.524, 5.934, 18.222], [9.96, 5.682, 16.438], [5.979, 10.291, 19.722], [9.517, 9.938, 17.769], [2.425, 2.936, 22.044], [4.173, 2.614, 23.863], [7.115, 7.579, 17.219], [7.67, 0.176, 23.814], [9.413, 0.216, 21.854], [1.115, 7.927, 16.464], [5.849, 8.855, 18.306], [0.677, 2.614, 23.863], [2.42, 0.211, 21.853], [2.267, 5.436, 19.52], [7.278, 6.423, 18.891], [4.067, 4.122, 20.148], [4.008, 2.85, 18.474], [3.955, 2.653, 16.431], [2.829, 4.509, 17.758], [7.19, 9.202, 15.81], [0.675, 9.302, 22.337], [9.424, 8.19, 22.05], [5.92, 0.215, 21.853], [0.672, 0.173, 23.806], [4.175, 4.053, 22.336], [2.422, 5.461, 21.852], [10.149, 9.567, 14.798], [2.208, 2.09, 19.02], [5.925, 6.716, 23.438], [5.919, 5.464, 21.852], [5.982, 5.16, 19.677], [0.605, 9.846, 20.046], [4.459, 6.366, 19.021], [4.175, 0.173, 23.809], [9.527, 2.151, 19.15], [5.926, 8.189, 22.05], [6.3, 6.298, 15.996], [9.412, 5.465, 21.853], [8.719, 0.003, 15.783], [9.236, 0.235, 19.636], [9.424, 2.94, 22.05], [2.425, 1.466, 23.436], [0.403, 8.215, 18.378], [4.174, 5.422, 23.808], [3.83, 10.029, 14.13], [7.792, 4.205, 20.215], [0.639, 4.504, 20.266], [3.747, 1.378, 14.876], [4.626, 2.033, 13.296], [6.078, 3.566, 18.353], [9.678, 7.458, 19.708], [7.329, 6.547, 13.397], [2.771, 4.249, 15.795], [10.247, 6.33, 10.47], [2.32, 9.604, 18.057], [8.025, 2.791, 18.198], [8.796, 4.978, 14.984], [9.908, 7.02, 13.95], [5.964, 4.242, 13.758], [0.556, 2.693, 13.727], [7.266, 1.162, 19.071], [8.939, 4.484, 17.781], [7.754, 9.474, 20.276], [1.782, 8.315, 13.949], [4.496, 1.064, 19.174], [5.615, 6.084, 14.208], [9.077, 7.393, 16.977], [5.845, 9.768, 14.24], [2.397, 9.063, 15.684], [6.402, 0.437, 9.904], [3.058, 7.587, 12.564]]}, "structure_after_r2SCAN": {"cell_angstrom": [10.5, 10.5, 29.0], "elements": "Si O O O O O O Si O Si O O Si O Si Si O O O O O O O Si O Si Si Si O Si O O Si O Si O O O Si Si O O O O O O Si Si O O O O O O Si Si O O O O O Si Si O O O O Si O Si O Si O Hf Hf O Hf Hf Hf O O Hf Hf O O Hf Hf O Hf O O O O O O O Hf O Hf Hf O O O Hf O O O O O O Hf O O Hf O O O Hf O O O Hf O O O Hf O Hf O O O O O O O Hf Hf O Hf Hf O O O O Ta O O O O Ta O O Ta O O O Li O O O O O Ta O Ta Ta O Li", "tags": "000101010101000101100110101010011100000101101001111000110010110010111110122221212221221211212122211112212211221111111222222112211121212112212111111111111111111111111111", "positions_angstrom": [[4.192, 7.309, 6.257], [10.113, 2.678, 6.933], [5.676, 0.878, 5.135], [4.185, 6.148, 12.35], [7.445, 2.252, 6.64], [0.736, 4.736, 15.2], [2.158, 2.069, 6.411], [5.331, 10.043, 10.749], [2.629, 6.923, 6.029], [2.616, 0.958, 10.287], [1.363, 6.406, 8.357], [4.779, 5.965, 9.792], [7.486, 5.762, 8.591], [6.693, 7.176, 8.478], [5.198, 10.013, 5.954], [7.974, 0.392, 9.709], [8.448, 8.192, 6.39], [2.267, 2.918, 14.085], [7.327, 0.362, 13.775], [10.499, 6.681, 5.989], [5.989, 3.708, 5.267], [2.513, 4.905, 10.657], [1.818, 7.827, 10.809], [3.377, 1.341, 7.207], [10.188, 8.914, 12.019], [1.363, 6.176, 6.729], [-0.087, 8.424, 13.549], [5.959, 2.256, 6.017], [7.058, 2.476, 12.218], [1.162, 3.162, 7.093], [6.44, 9.789, 6.975], [1.879, 0.523, 15.428], [0.805, 7.137, 9.647], [0.13, 8.606, 9.362], [8.837, 1.728, 7.237], [5.156, 6.067, 5.897], [8.263, 9.516, 8.793], [6.666, 4.734, 7.637], [5.213, 7.354, 9.095], [5.592, 3.085, 12.587], [4.788, 8.552, 5.35], [9.333, 1.664, 13.66], [7.956, 5.045, 9.982], [4.737, 2.256, 7.117], [8.526, 0.546, 11.243], [1.644, 3.34, 8.648], [6.424, 5.077, 6.043], [8.122, 1.315, 12.663], [8.011, 1.984, 16.323], [3.921, 0.289, 10.884], [5.834, 9.806, 12.233], [8.926, 6.031, 7.908], [8.643, 1.626, 8.845], [3.774, 10.405, 6.623], [8.493, 5.836, 13.494], [9.393, 4.954, 10.769], [4.245, 7.67, 7.854], [7.83, 5.786, 5.542], [5.117, 8.582, 10.101], [1.404, 4.589, 6.406], [4.912, 3.805, 11.281], [0.719, 9.124, 10.801], [8.938, 6.659, 6.397], [8.978, 0.225, 6.625], [1.337, 0.068, 10.72], [2.813, 1.052, 8.704], [-0.015, 3.767, 10.544], [1.579, 3.642, 10.217], [2.25, 2.376, 10.953], [4.098, 5.193, 11.056], [9.08, 4.879, 12.336], [8.029, 9.513, 7.183], [5.106, 8.008, 14.02], [9.065, 1.518, 23.075], [3.817, 9.352, 21.974], [0.319, 7.913, 23.499], [5.566, 1.517, 23.076], [2.123, 0.351, 19.302], [9.065, 6.768, 23.074], [3.578, 8.333, 16.128], [2.067, 8.235, 21.682], [7.315, 9.355, 21.977], [2.067, 6.764, 23.071], [3.592, 5.607, 14.875], [0.313, 5.472, 23.441], [0.316, 4.101, 21.973], [9.095, 5.581, 19.316], [7.311, 5.474, 23.448], [3.546, 8.202, 18.154], [3.734, 9.406, 19.845], [7.317, 2.667, 23.501], [5.046, 0.659, 15.448], [5.567, 2.987, 21.686], [1.806, 7.47, 19.009], [7.318, 7.916, 23.502], [3.816, 7.913, 23.5], [7.315, 4.104, 21.976], [0.227, 5.937, 17.911], [9.801, 5.84, 16.107], [5.653, 10.372, 19.359], [9.262, 10.058, 17.449], [2.066, 2.985, 21.68], [3.814, 2.664, 23.5], [6.884, 7.695, 16.997], [7.311, 0.225, 23.45], [9.054, 0.265, 21.49], [0.827, 7.811, 16.169], [5.514, 8.912, 17.979], [0.319, 2.663, 23.499], [2.062, 0.26, 21.489], [1.922, 5.49, 19.182], [6.973, 6.527, 18.669], [3.719, 4.17, 19.806], [3.669, 2.9, 18.162], [3.631, 2.696, 16.123], [2.497, 4.547, 17.416], [7.015, 9.31, 15.59], [0.317, 9.351, 21.973], [9.065, 8.239, 21.686], [5.562, 0.264, 21.49], [0.313, 0.222, 23.443], [3.816, 4.102, 21.973], [2.063, 5.51, 21.488], [9.958, 9.544, 14.601], [1.854, 2.12, 18.652], [5.566, 6.765, 23.075], [5.56, 5.514, 21.488], [5.646, 5.226, 19.329], [0.262, 9.904, 19.7], [4.122, 6.406, 18.674], [3.817, 0.222, 23.445], [9.187, 2.257, 18.849], [5.567, 8.238, 21.686], [6.07, 6.361, 15.836], [9.054, 5.514, 21.489], [8.566, 0.209, 15.452], [8.89, 0.35, 19.298], [9.066, 2.989, 21.686], [2.066, 1.515, 23.073], [0.05, 8.295, 18.054], [3.816, 5.471, 23.444], [3.546, 10.02, 13.888], [7.439, 4.227, 19.851], [0.301, 4.532, 19.922], [3.447, 1.37, 14.594], [4.618, 1.907, 13.118], [5.724, 3.649, 18.005], [9.421, 7.489, 19.41], [7.08, 6.48, 13.116], [2.517, 4.268, 15.469], [10.228, 6.285, 10.452], [1.962, 9.639, 17.656], [7.702, 2.93, 17.884], [8.477, 5.017, 14.856], [9.646, 7.006, 13.837], [5.712, 4.224, 13.73], [0.156, 2.984, 13.897], [6.933, 1.249, 18.734], [8.619, 4.597, 17.456], [7.419, 9.539, 19.906], [1.539, 8.279, 13.723], [4.138, 1.119, 18.843], [5.392, 6.106, 14.07], [8.833, 7.484, 16.775], [5.602, 9.81, 14.145], [2.057, 9.114, 15.454], [6.347, 0.438, 9.852], [2.989, 7.683, 12.497]]}, "run_times": ["melt and quench of 2 cells with the learned potential PET-MAD, 64 runs (168 atoms): 2,199 to 11,601 s each on 4 vCPUs (AMD EPYC, Intel Xeon).", "r²SCAN relaxation, 127 runs (168 atoms): 124 to 690 s each on 16 vCPUs (AMD EPYC, Intel Xeon).", "HSE06 single point, 4 runs (168 atoms): 436 to 1,161 s each on 16 vCPUs (AMD EPYC, Intel Xeon)."]}